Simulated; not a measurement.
{"formula": "Ca3Hg", "space_group": "Pnma", "property": "core-level shift in X-ray photoemission", "of": {"line": "Hg 4f", "reference": "mercury, in space group 166"}, "method": {"name": "r²SCAN without spin–orbit coupling, with a core electron lifted to the Fermi level on one atom in a supercell of 32 atoms, and the valence electrons relaxed (ΔSCF). Our own script subtracts the reference crystal's result", "program": "VASP 6.6.1", "known_error": "Our only tests on magnets were ten lines of Fe, Co, Ni, NiO, Co₃Sn₂S₂, CuBi₂O₄ and VN (to which r²SCAN gives moments), of which divalent Cu's lay 1.5 eV below the measured one, and the others from 0.7 below to 0.4 above, while in ionic oxides without moments most lines were about 1 eV too high."}, "notes": ["A positive shift is a higher binding energy than the reference's. The initial-state part is from the level's depth in the ground state, and the screening part is positive where the hole is screened less well than in the reference. Satellites, vibrations and surfaces are left out.", "The level's depth is from the crystal's own cell, and the screening part from two runs of the supercell with the same settings, with the hole and without. There the hole's atom is a species of its own, and the others may have softer PAW files.", "The reference was calculated at its measured structure.", "The remaining notes are on the crystal's structure and ground state.", "r²SCAN can give a metal moments that are too large, or that the real one lacks, and can choose the wrong order."], "caution": "The crystal's structure or ground state is in some doubt; see the notes after the results.", "values": {"binding_energy_from_the_fermi_level_eV": 99.99, "binding_energy_shift_eV": 0.09, "initial_state_part_eV": 0.52, "screening_part_eV": -0.43, "counted_from": "the Fermi level", "reference_counted_from": "the Fermi level"}, "structure": {"cell": {"a": 8.362, "b": 9.875, "c": 6.802}, "sites": [["Ca", "4c", 0.0328, 0.25, 0.1274], ["Ca", "8d", 0.1729, 0.0616, 0.6514], ["Hg", "4c", 0.3764, 0.25, 0.9473]], "relaxed_in": "r²SCAN", "starting_structure": "a calculated one from the Materials Project"}, "ground_state": {"method": "r²SCAN", "program": "our DFT code", "energy_above_hull_meV_per_atom": 0, "magnetic_order": "ferromagnetic", "kind_of_order_is_decided_in_this_method": false}, "notes_on_the_results": {"notes": ["The spins were started in the crystal's ferromagnetic order. The reference, mercury, is calculated with no moments allowed, so any shift includes what the moments themselves do.", "The remaining notes are on the crystal's structure and ground state.", "The magnetic order is undecided, since no order with opposed spins was tried."]}, "run_times": {"this_property": ["VASP, r²SCAN ground state with its core levels, 2 runs: 39 s (1 atom, 22×22×22 k-mesh) and 37 min (16 atoms, 180 k-points, spin-polarised) on 16 vCPUs (AMD EPYC).", "VASP, r²SCAN ΔSCF core-level binding energy from a ground state and a core-hole run, 2 runs: 4.9 min (27 atoms, 50 k-points) and 27 min (32 atoms, 3×3×3 k-mesh, spin-polarised) on 16 vCPUs (AMD EPYC).", "Together these used 19 vCPU-hours.", "Its runs, timed or not, include those on its reference."]}}